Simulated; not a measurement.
{"formula": "SrGdAgS3", "space_group": "C2/m", "property": "phonon spectrum", "method": {"name": "harmonic phonons by finite displacements in r²SCAN", "program": "Our DFT code for the forces and phonopy 4.13 for the interpolation, with our own scripts for the force constants and sums", "known_error": "In our tests of r²SCAN, 11 of 136 crystals with a measured structure had an imaginary mode, and in 7 crystals whose lowest mode was at 20i to 73i cm⁻¹, VASP's lay within 9 cm⁻¹ of it."}, "notes": ["The force constants are from frozen waves at 6 distinct wavevectors, on a superlattice that is at least 7 Å across.", "The LO–TO splitting is from Born charges and ε∞ found by perturbation theory in our DFT code with PBEsol, on the crystal as relaxed in PBEsol, so the longitudinal modes and the highest frequency are less sure than the rest.", "The optical frequencies at Γ are without the shift of the longitudinal modes.", "The zone's boundary is listed only where a wave doubles the cell.", "The dispersion's lines are in the reciprocal axes of the conventional cell, and run from Γ up to the wave that doubles the primitive cell. A point with * is interpolated, which is least sure for the lowest branches, and can make a real mode imaginary. At ζ = 0 the longitudinal modes have their shift for that direction. On a superlattice under 10 Å across, a low mode with * can be off by half or more, as one was in our test of HfVGe.", "A negative frequency is an imaginary one.", "Wavevectors q are in the reciprocal axes of the conventional cell.", "The remaining notes are on the crystal's structure and ground state.", "The gap in r²SCAN is typically 20 to 30% too narrow, by our tests.", "r²SCAN can choose the wrong magnetic order, or give one to a crystal that really has none."], "caution": "Some of these results are doubtful; see the notes after them.", "values": {"has_imaginary_modes": true, "most_imaginary_frequency_cm-1": -12, "most_imaginary_at": "q = (1/2, 1/2, 1/2)", "highest_frequency_cm-1": 303, "optical_frequencies_at_gamma_cm-1": [18, 47, 48, 56, 57, 65, 68, 71, 73, 96, 100, 117, 127, 132, 145, 163, 165, 173, 175, 197, 197, 199, 201, 208, 216, 216, 223, 230, 240, 263, 276, 288, 294], "highest_longitudinal_frequency_at_gamma_cm-1": 300, "frequencies_at_zone_boundary_cm-1": {"q = (1/2, 1/2, 1/2)": [-12, 36, 41, 47, 65, 70, 85, 86, 86, 91, 97, 100, 107, 109, 129, 133, 136, 152, 165, 174, 188, 191, 205, 211, 212, 219, 222, 228, 232, 237, 242, 246, 259, 270, 283, 288], "q = (1/2, 1/2, 0)": [7, 40, 41, 64, 71, 73, 81, 82, 86, 88, 92, 100, 102, 103, 115, 123, 148, 159, 174, 174, 186, 193, 207, 209, 212, 218, 220, 220, 223, 240, 246, 246, 261, 275, 284, 289], "q = (1, 0, 0)": [16, 37, 38, 39, 44, 47, 52, 57, 58, 74, 79, 84, 89, 96, 104, 121, 135, 142, 165, 172, 182, 184, 198, 202, 204, 209, 216, 217, 219, 222, 236, 262, 275, 280, 289, 302], "q = (0, 0, 1/2)": [22, 38, 39, 46, 47, 54, 60, 63, 70, 74, 80, 88, 91, 95, 113, 115, 129, 131, 168, 174, 177, 178, 180, 193, 197, 197, 210, 216, 222, 230, 249, 264, 276, 279, 295, 301], "q = (1, 0, 1/2)": [23, 38, 40, 49, 55, 56, 63, 64, 67, 71, 88, 91, 93, 100, 105, 109, 119, 133, 167, 169, 177, 180, 183, 197, 200, 201, 211, 215, 225, 226, 250, 261, 274, 280, 302, 302]}, "dispersion_cm-1": {"(ζ, 0, 0)": {"ζ = 0": [0, 0, 0, 18, 47, 49, 56, 57, 65, 68, 71, 73, 96, 100, 117, 129, 132, 145, 163, 171, 173, 194, 197, 199, 201, 208, 215, 216, 223, 224, 240, 252, 270, 277, 291, 299], "ζ = 1/2*": [15, 21, 25, 38, 46, 51, 57, 57, 61, 62, 73, 77, 96, 97, 113, 124, 137, 141, 164, 172, 175, 191, 196, 201, 203, 208, 216, 216, 221, 223, 238, 258, 273, 277, 290, 301], "ζ = 1": [16, 37, 38, 39, 44, 47, 52, 57, 58, 74, 79, 84, 89, 96, 104, 121, 135, 142, 165, 172, 182, 184, 198, 202, 204, 209, 216, 217, 219, 222, 236, 262, 275, 280, 289, 302]}, "(0, ζ, 0)": {"ζ = 0": [0, 0, 0, 20, 47, 48, 56, 57, 65, 68, 71, 73, 96, 100, 117, 127, 132, 145, 163, 165, 175, 196, 197, 197, 199, 208, 216, 216, 223, 230, 240, 263, 268, 277, 288, 294], "ζ = 1/2*": [7, 40, 41, 64, 71, 73, 81, 83, 85, 89, 92, 100, 101, 103, 115, 123, 148, 159, 172, 176, 185, 193, 206, 212, 212, 216, 219, 221, 224, 240, 244, 248, 260, 275, 284, 289], "ζ = 1": [16, 37, 38, 39, 44, 47, 52, 57, 58, 74, 79, 84, 89, 96, 104, 121, 135, 142, 165, 172, 182, 184, 198, 202, 204, 209, 216, 217, 219, 222, 236, 262, 275, 280, 289, 302]}, "(0, 0, ζ)": {"ζ = 0": [0, 0, 0, 18, 47, 48, 56, 57, 65, 68, 71, 73, 96, 100, 117, 132, 136, 145, 163, 166, 173, 175, 197, 199, 201, 202, 208, 216, 223, 229, 240, 262, 266, 277, 290, 299], "ζ = 1/4*": [18, 22, 30, 40, 47, 48, 56, 66, 67, 69, 70, 77, 96, 101, 111, 126, 135, 138, 165, 168, 174, 176, 192, 195, 199, 200, 209, 216, 219, 235, 242, 264, 271, 278, 293, 300], "ζ = 1/2": [22, 38, 39, 46, 47, 54, 60, 63, 70, 74, 80, 88, 91, 95, 113, 115, 129, 131, 168, 174, 177, 178, 180, 193, 197, 197, 210, 216, 222, 230, 249, 264, 276, 279, 295, 301]}}, "density_of_states": {"bin_width_cm-1": 20, "percent_of_modes": [1, 5, 8, 9, 12, 8, 6, 1, 6, 7, 11, 9, 6, 5, 5, 0], "percent_imaginary": 0.2}, "mean_frequency_cm-1": null, "zero_point_energy_meV_per_atom": null, "vibrational_entropy_J_per_K_mol_atoms": null, "isochoric_heat_capacity_J_per_K_mol_atoms": null}, "structure": {"cell": {"a": 17.426, "b": 3.998, "c": 8.376, "beta": 103.72}, "sites": [["Ag", "4i", 0.021, 0, 0.7112], ["Sr", "4i", 0.3673, 0, 0.9294], ["Gd", "4i", 0.3356, 0, 0.4124], ["S", "2a", 0, 0, 0], ["S", "2d", 0, 0.5, 0.5], ["S", "4i", 0.172, 0, 0.3599], ["S", "4i", 0.1797, 0, 0.8221]], "relaxed_in": "r²SCAN", "starting_structure": "a calculated one from the Open Quantum Materials Database"}, "ground_state": {"method": "r²SCAN", "program": "our DFT code", "energy_above_hull_meV_per_atom": 0, "magnetic_order": "antiferromagnetic"}, "notes_on_the_results": {"notes": ["There are imaginary modes at 1 of the 6 wavevectors that were calculated. The lowest calculated mode is 12i cm⁻¹ at q = (1/2, 1/2, 1/2). It has 92% of its kinetic energy on Ag, and moves the atoms mostly along b. Ag moves furthest. So the crystal would probably distort at 0 K, unless zero-point motion prevents it. Heat can make such a structure stable, which harmonic phonons can't show.", "The sums over the modes don't count as values, since they need every mode to be real. With every imaginary mode, which is 0.2% of all, taken as a real one of the same size, the sums over the zone give a mean frequency of 154 cm⁻¹, a zero-point energy of 28.6 meV per atom, and at 298 K an entropy of 37.7 and a heat capacity of 23.6 J/(K·mol of atoms).", "The forces are those of its calculated antiferromagnetic order at 0 K."]}, "run_times": {"this_property": ["Our DFT code, r²SCAN single point, 106 runs (spin-polarised): from 15 s (12 atoms, 112 k-points) to 3.9 min (24 atoms, 56 k-points) on 16 vCPUs, summing to 2.0 h.", "Our DFT code, PBEsol single point (12 atoms, 36 k-points, spin-polarised): 19 s on 4 vCPUs (Intel Xeon).", "Our DFT code, PBEsol single point, 2 runs (12 atoms, spin-polarised): 22 s (160 k-points) and 38 s (192 k-points) on 16 vCPUs (Intel Xeon).", "Our DFT code, PBEsol relaxation (12 atoms, 80 k-points, spin-polarised, 6 steps): 47 s on 16 vCPUs (Intel Xeon).", "Our DFT code, PBEsol single point with band energies, 3 runs (12 atoms, 160 k-points, spin-polarised): from 10 s (bands at 11 k-points) to 24 s (bands at 156 k-points) on 16 vCPUs (AMD EPYC), summing to 45 s.", "Our DFT code, PBEsol DFPT permittivity and Born charges with their ground state (12 atoms, 160 k-points, further k-points of its own for the field's response, spin-polarised): 87 s on 16 vCPUs (AMD EPYC).", "phonopy, phonon spectrum and thermal properties from given force constants (12 atoms): 5 s on 4 vCPUs (AMD EPYC).", "phonopy, phonon density of states from given force constants (12 atoms): 3 s on 4 vCPUs (AMD EPYC).", "phonopy, phonon dispersion from given force constants (12 atoms): 2 s on 4 vCPUs (AMD EPYC).", "Together these used 33 vCPU-hours."]}}